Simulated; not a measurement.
{"formula": "V3Cr2Ru", "space_group": "P4/mmm", "property": "orbital make-up of the electronic states", "method": {"name": "r²SCAN, with Löwdin's projections of the states", "program": "our DFT code", "known_error": "In our tests on 61 crystals, our DFT code and VASP agreed within 0.05 eV on a centre and 1 point on a share nine times in ten, but another choice of orbitals often changes a share by 10 to 60% of itself, and typically moves a centre by 0.1 eV, or by 0.3 for an early metal's d and 0.7 for a metal's p."}, "notes": ["Our DFT code projects the states on free atoms' orbitals, made orthogonal by Löwdin's method, and our own script averages over energy, so counts and shares are approximate.", "A shell's centre is the mean energy of the middle 80% of its filled states, over all its element's atoms, and its marks are the means around their 10% and 90% points. Its count includes its share of the bonds, so a formally empty shell has one too.", "Energies are from the Fermi level, and states are counted down to −12 eV, or −17 for V 3d and Cr 3d. A shell may have gaps between its marks, so its centre is a mean and needn't be a level. Weight in a distant band can pull a mark far out, and the centre too.", "Densities of states are of both spins, and are converged to about 5%, except beside narrow peaks and in dips. Those at the Fermi level are averaged over about 0.1 eV, so beside a steep edge they take in its tail.", "The rest of the states lies in shells that aren't named, such as most elements' outer s, or in no orbital, as between the atoms. Most metals' empty p shells aren't projected on, so their neighbours' counts and shares take in part of that weight.", "The remaining notes are on the crystal's structure and ground state.", "r²SCAN puts the magnetic metals Cr, Fe and Co too low in energy beside many of their compounds, so one that has been made can seem unstable, most of all where that element is among its competing phases.", "r²SCAN can give a metal moments that are too large, or that the real one lacks, and can choose the wrong order."], "values": {"filled_shells": {"V 3d": {"electrons_per_atom": 3.8, "centre_eV": -2.01, "lower_mark_eV": -4.0, "upper_mark_eV": -0.6}, "Cr 3d": {"electrons_per_atom": 5.2, "centre_eV": -1.8, "lower_mark_eV": -3.4, "upper_mark_eV": -0.7}, "Ru 4d": {"electrons_per_atom": 7.3, "centre_eV": -3.34, "lower_mark_eV": -4.8, "upper_mark_eV": -1.5}}, "states_at_the_fermi_level_per_eV_per_atom": 0.44, "mean_states_per_eV_per_atom_in_ranges_from_the_fermi_level": {"−1.5 to 0 eV": 1.2, "−0.3 to 0 eV": 0.5, "0 to 0.3 eV": 0.47, "0 to 1.5 eV": 0.93}, "shares_at_the_fermi_level_percent": {"V 3d": 53, "Cr 3d": 21, "Ru 4d": 7, "the rest": 19}, "states_at_the_fermi_level_per_eV_per_atom_of_its_element": {"V 3d": 0.47, "Cr 3d": 0.28, "Ru 4d": 0.2}}, "structure": {"cell": {"a": 2.947, "c": 8.87}, "sites": [["V", "1a", 0, 0, 0], ["V", "2g", 0, 0, 0.3269], ["Cr", "2h", 0.5, 0.5, 0.1657], ["Ru", "1d", 0.5, 0.5, 0.5]], "relaxed_in": "r²SCAN", "starting_structure": "a calculated one from the Open Quantum Materials Database"}, "ground_state": {"method": "r²SCAN", "program": "our DFT code", "energy_above_hull_meV_per_atom": 41, "magnetic_order": "ferrimagnetic"}, "notes_on_the_results": {"notes": ["Within 1.5 eV of the Fermi level the density of states, per eV and atom and averaged over about 0.1 eV, is highest (1.86) at the upper end of that range. Within 1.5 eV of the Fermi level it is lowest (0.44) at −0.05 eV."]}, "run_times": {"this_property": ["Our DFT code, r²SCAN single point with density of states (6 atoms, 576 k-points, 3,872-point k-mesh for the density of states, spin-polarised): 30 s on 16 vCPUs (AMD EPYC)."]}}